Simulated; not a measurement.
{"title": "Cl* + H* → HCl(g), at an atom of a step's edge and the lower terrace's nearest (Si–Cl and C–H) on otherwise H-covered 4H-SiC(000-1) with bilayer steps", "sort": "recombinative desorption", "process": "epitaxy on 4H-SiC from the vapour, or its doping, pretreatment or contamination", "equation": "Cl* + H* → HCl(g)", "surface": "H-covered 4H-SiC(000-1) with bilayer steps: the face that ends in C, with a strip of the top bilayer, four zigzag chains wide, that runs along ⟨11-20⟩ and repeats every eight. The slab is two atomic layers thinner between the strips. The site is at the edge that ends in atoms with one dangling bond each. At the other edge, a top atom of Si is bonded to the lower terrace, and one of C bears two H. The terraces are far narrower than an off-axis wafer's, and only one of the polytype's two sorts of bilayer is on top. Each dangling bond bears H, except at the reacting site. The site is an atom of a step's edge and the lower terrace's nearest (Si and C), of which the first bears Cl and the second H. In the equation, * marks a group on the surface.", "series": [{"series": "recombinative desorption, as the reaction changes (crystal: 4H-SiC; face: (000-1) with bilayer steps; cover of the other sites: H; site: an atom of a step's edge and the lower terrace's nearest)", "what_changes": "the reaction", "here": "Cl* + H* → HCl(g), at an atom of a step's edge and the lower terrace's nearest (Si–Cl and C–H)"}, {"series": "recombinative desorption, as the face changes (reaction: Cl* + H* → HCl(g); crystal: 4H-SiC; cover of the other sites: H; site: an atom of a step's edge and the lower terrace's nearest)", "what_changes": "the face", "here": "(000-1) with bilayer steps, at an atom of a step's edge and the lower terrace's nearest (Si–Cl and C–H)"}, {"series": "recombinative desorption, as the site changes (reaction: Cl* + H* → HCl(g); crystal: 4H-SiC; face: (000-1) with bilayer steps; cover of the other sites: H)", "what_changes": "the site", "here": "at an atom of a step's edge and the lower terrace's nearest (Si–Cl and C–H)"}], "method": {"slab": "The slab has 6 atomic layers, and was built at the bulk's r²SCAN+rVV10 lattice constants. Its lowest two layers are held, as is the underside's ending of H. The top's reconstruction and cover were chosen, and weren't tested against others. For this record DFT relaxed all but the 96 held atoms of the slab's 232 (Si₈₀C₈₀H₇₁Cl), in a periodic cell of 12.30 by 21.30 Å at 90° (2.62 nm²) that is 20 Å high.", "dft": "Plane-wave PAW DFT in our DFT code, with a cutoff of 510 eV (around which the plane waves fade out), the single k-point (0.25, 0.25), Gaussian smearing of 0.02 eV and a dipole correction. Each gas is one molecule in a box, at the same cutoff. Structures were converged on r²SCAN+rVV10's own forces, to 0.03 eV/Å unless a doubt says otherwise, by our optimiser, in which a learned potential only chooses the next point. Each energy is then a single point with a search for lower electronic states, magnetic ones included. The values in HSE06-D3(BJ), rev-vdW-DF2 and RPBE are such single points on r²SCAN+rVV10's structures, and not those methods' own minima or saddles. RPBE has no dispersion term, so can put a state that dispersion binds, as it does a large adsorbed molecule, far too high.", "search": "Paths were searched with the potential PET-MAD (PET-MAD-S 1.6, learned from r²SCAN without spin), with D3(BJ) added. From 1 choice of reacting atoms it relaxed 80 poses with the bonds half made, tried to climb from 1 of them to saddles, and drove the bonds from 10 other starts, and found 10 paths, repeats included. One of the lowest paths was then tried in DFT. Each saddle has a negative curvature in DFT, and was followed down on both sides. A lower path, or another reaction altogether, may exist.", "zero_point_terms": "They are harmonic, from the vibrations of 12 atoms at and around the reacting bonds, with all the others held. Each is for r²SCAN+rVV10's own states, and needn't suit a method whose value is between others."}, "known_errors": ["This sort of step missed our check against measurements. Against 6 measured barriers to the desorption of H₂ from Si, Ge and diamond, and of HCl and HBr from Ge, with zero-point terms added and the lowest of our mechanisms for each, r²SCAN+rVV10 was off by 0.33 eV on average (15% of their mean size), and too high in 4. On the same structures the error was 0.34 eV (15%) in HSE06-D3(BJ), 0.43 eV (19%) in rev-vdW-DF2, 0.49 eV (21%) in RPBE. Of 8 differences over 0.3 eV between those cases, r²SCAN+rVV10 had the right sign in 8, and was off by 0.63 eV (39%) on average. Most of the references rest on desorption peaks with an assumed prefactor, and are uncertain by about 15%. The largest misses, on diamond, are each for one mechanism. ", "In 94 random steps of this kind, a second search with two to four times the tries found a path more than 0.1 eV lower, or one with no barrier, in 6, where barriers averaged 1.0 eV. Six slower ones hadn't ended, and neither search can find a mechanism that wasn't among its routes.", "On our structures, mostly of non-metals, VASP's single points repeated 133 of r²SCAN+rVV10's barriers to 0.008 eV on average (1% of their mean size), and 159 reaction energies to 0.012 eV (1%). A finer k-mesh moved such values by under 0.01 eV on average (under 1%), and by 0.17 eV at most.", "Energies are electronic ones, extrapolated to no smearing, with no zero-point, thermal or entropy terms and no spin–orbit coupling. They hold for this slab and coverage, and the slab's size wasn't varied for this case."], "doubts": ["Some of these results are doubtful; see the notes after them."], "reacting_bonds": {"site_and_mechanism": "the two groups join and leave", "bonds_to_form": ["Cl232–H231"], "bonds_to_break": ["C42–H231"], "bonds_free_to_break_or_stay": ["Si19–Cl232"]}, "outcome": "One saddle was found on the path. The path's largest rise is from the surface before the step to the products apart.", "values": [{"quantity": "barrier", "definition": "The energy of the saddle less that of the surface before the step.", "eV": {"r²SCAN+rVV10": 4.18, "HSE06-D3(BJ)": 4.36, "rev-vdW-DF2": 4.03, "RPBE": 3.79}, "agreement": "The slab's 3 methods with dispersion span 0.33 eV, or 8% of r²SCAN+rVV10's value.", "zero_point_term_to_add_eV": {"r²SCAN+rVV10": -0.18}}, {"quantity": "reverse barrier", "definition": "The energy of the saddle less that of the path's end.", "eV": {"r²SCAN+rVV10": 0.06, "HSE06-D3(BJ)": 0.05, "rev-vdW-DF2": -0.03, "RPBE": 0.0}, "agreement": "The slab's 3 methods with dispersion lie on both sides of zero, and span 0.09 eV.", "zero_point_term_to_add_eV": {"r²SCAN+rVV10": 0.01}}, {"quantity": "largest rise", "definition": "Each method's own largest rise from one state to a later one, between the reactants and the products, among the states that it calculated. In r²SCAN+rVV10 it's from the surface before the step to the products apart.", "eV": {"r²SCAN+rVV10": 4.59, "HSE06-D3(BJ)": 4.81, "rev-vdW-DF2": 4.46, "RPBE": 3.9}, "agreement": "The slab's 3 methods with dispersion span 0.35 eV, or 8% of r²SCAN+rVV10's value.", "zero_point_term_to_add_eV": {"r²SCAN+rVV10": -0.18}}, {"quantity": "reaction energy", "definition": "The energy of the products apart less that of the surface before the step. It's negative where the step releases energy. The surface after is the lowest of 2 relaxed forms.", "eV": {"r²SCAN+rVV10": 4.59, "HSE06-D3(BJ)": 4.81, "rev-vdW-DF2": 4.46, "RPBE": 3.9}, "agreement": "The slab's 3 methods with dispersion agree on the sign, and span 0.35 eV, or 8% of r²SCAN+rVV10's value. RPBE, without dispersion, has the same sign as r²SCAN+rVV10.", "zero_point_term_to_add_eV": {"r²SCAN+rVV10": -0.18}}, {"quantity": "reaction energy before anything leaves", "definition": "The energy of the path's end less that of the surface before the step.", "eV": {"r²SCAN+rVV10": 4.12, "HSE06-D3(BJ)": 4.3, "rev-vdW-DF2": 4.06, "RPBE": 3.79}, "agreement": "The slab's 3 methods with dispersion agree on the sign, and span 0.24 eV, or 6% of r²SCAN+rVV10's value. RPBE, without dispersion, has the same sign as r²SCAN+rVV10.", "zero_point_term_to_add_eV": {"r²SCAN+rVV10": -0.18}}, {"quantity": "desorption energy of what leaves", "definition": "The energy of the products apart less that of the path's end. It includes the surface's relaxation afterwards, and no barrier to it was searched for.", "eV": {"r²SCAN+rVV10": 0.47, "HSE06-D3(BJ)": 0.51, "rev-vdW-DF2": 0.4, "RPBE": 0.11}, "agreement": "The slab's 3 methods with dispersion agree on the sign, and span 0.11 eV, or 23% of r²SCAN+rVV10's value. RPBE, without dispersion, has the same sign as r²SCAN+rVV10.", "zero_point_term_to_add_eV": {"r²SCAN+rVV10": 0.0}}], "rate_constants": {"about": "log₁₀ of rates in s⁻¹ over one saddle at one site, by harmonic transition-state theory. Each takes its method's energies, and r²SCAN+rVV10's quantum vibrations of the atoms that the zero-point terms cover, with those under 50 cm⁻¹ raised to that. The spread is that of the methods with dispersion. It isn't the whole error, since tunnelling, other paths, anharmonic motion and the other atoms' entropy are left out. None is given where a barrier is too low for the theory, or from a molecule that the method binds by under 3kT. They haven't been checked against measurements, and aren't rates of growth or etching.", "tables": [{"of": "From the surface before the step over the saddle. The products lie above this saddle, so the whole step can be far slower.", "rates": [{"celsius": 1100, "log10_per_second": {"r²SCAN+rVV10": 0.4, "HSE06-D3(BJ)": -0.2, "rev-vdW-DF2": 1.0, "RPBE": 1.9}, "spread_in_decades": 1.2}, {"celsius": 1350, "log10_per_second": {"r²SCAN+rVV10": 2.8, "HSE06-D3(BJ)": 2.2, "rev-vdW-DF2": 3.2, "RPBE": 4.0}, "spread_in_decades": 1.0}, {"celsius": 1600, "log10_per_second": {"r²SCAN+rVV10": 4.5, "HSE06-D3(BJ)": 4.0, "rev-vdW-DF2": 4.9, "RPBE": 5.5}, "spread_in_decades": 0.9}]}]}, "states": {"about": "All of these are r²SCAN+rVV10's, unless a key names another method. An atom's number is its place in the cell, and a bonded neighbour is any atom within about 1.3 times the sum of the covalent radii, which at a saddle can be a mere contact. Energies count from the surface before the step, with any arriving gas far away. An imaginary wavenumber is from DFT's curvature along a direction that the optimiser's model gave, so its size is a lower limit. Stiff vibrations are the harmonic ones above 1300 cm⁻¹, of the atoms around the reacting bonds alone. Atoms' moments are Hirshfeld's. A slab's gap and edges are those of the whole thin slab at its k-points, surface states and underside included, so they aren't the material's own. Those points omit Γ, so they can overstate even the slab's gap, and serve only to compare states. Where a molecule has no bound empty level, its LUMO is a state of its box. The dipole is the whole cell's, and is positive where its positive end is on top.", "in_order": [{"state": "the surface before the step", "is": "a minimum", "energy_eV": 0.0, "lengths_Å": {"Cl232–H231": 2.6, "C42–H231": 1.1, "Si19–Cl232": 2.12}, "stiff_vibrations_per_cm": [3013, 3014, 3031], "bonded_neighbours_Å": {"Si19": "C3 1.85, C2 1.85, C47 1.88, Cl232 2.12", "C42": "H231 1.10, Si74 1.86, Si70 1.86, Si75 1.87", "H231": "C42 1.10", "Cl232": "Si19 2.12"}, "bader_charges_e": {"Si19": 2.91, "C42": -2.22, "H231": 0.04, "Cl232": -0.8}, "gap_eV": {"r²SCAN+rVV10": 3.29, "HSE06-D3(BJ)": 3.89}, "band_edges_from_the_vacuum_eV": {"r²SCAN+rVV10": {"highest_filled": -4.63, "lowest_empty": -1.34}, "HSE06-D3(BJ)": {"highest_filled": -5.03, "lowest_empty": -1.14}}, "dipole_e_Å": 2.36}, {"state": "the path's start", "is": "a minimum", "energy_eV": 0.0, "lengths_Å": {"Cl232–H231": 2.6, "C42–H231": 1.1, "Si19–Cl232": 2.12}}, {"state": "the saddle", "is": "a saddle", "energy_eV": 4.18, "lengths_Å": {"Cl232–H231": 1.31, "C42–H231": 2.66, "Si19–Cl232": 3.97}, "angles_deg": {"C42–H231–Cl232": 132, "Si19–Cl232–H231": 24}, "imaginary_wavenumber_per_cm": 243, "stiff_vibrations_per_cm": [2501, 3018, 3021], "bonded_neighbours_Å": {"Si19": "C47 1.86, C2 1.86, C3 1.87", "C42": "Si75 1.83, Si74 1.84, Si70 1.85", "H231": "Cl232 1.31", "Cl232": "H231 1.31"}, "bader_charges_e": {"Si19": 2.24, "C42": -2.34, "H231": 0.3, "Cl232": -0.38}, "moments_muB": {"cell": 0.0, "C42": 0.52, "Si19": -0.44}, "gap_eV": {"r²SCAN+rVV10": 0.95, "HSE06-D3(BJ)": 1.42}, "dipole_e_Å": 2.31}, {"state": "the path's end", "is": "a minimum", "energy_eV": 4.12, "lengths_Å": {"Cl232–H231": 1.4, "C42–H231": 3.3, "Si19–Cl232": 3.45}, "stiff_vibrations_per_cm": [1548, 3018, 3019], "bonded_neighbours_Å": {"Si19": "C2 1.86, C47 1.86, C3 1.86", "C42": "Si75 1.84, Si74 1.84, Si70 1.85", "H231": "Cl232 1.40", "Cl232": "H231 1.40"}, "bader_charges_e": {"Si19": 2.31, "C42": -2.29, "H231": 0.18, "Cl232": -0.43}, "moments_muB": {"cell": 0.0, "C42": 0.59, "Si19": -0.36, "Cl232": -0.18}, "gap_eV": {"r²SCAN+rVV10": 1.32, "HSE06-D3(BJ)": 1.93}, "dipole_e_Å": 2.19}, {"state": "the surface after the step", "is": "a minimum", "stiff_vibrations_per_cm": [3015, 3017], "bonded_neighbours_Å": {"Si19": "C2 1.87, C47 1.87, C3 1.87", "C42": "Si75 1.83, Si74 1.84, Si70 1.84"}, "bader_charges_e": {"Si19": 2.2, "C42": -2.34}, "moments_muB": {"cell": 0.0, "C42": 0.55, "Si19": -0.52}, "gap_eV": {"r²SCAN+rVV10": 0.94, "HSE06-D3(BJ)": 1.43}, "band_edges_from_the_vacuum_eV": {"r²SCAN+rVV10": {"highest_filled": -3.8, "lowest_empty": -2.86}, "HSE06-D3(BJ)": {"highest_filled": -4.04, "lowest_empty": -2.61}}, "dipole_e_Å": 2.48}, {"state": "the leaving gas", "is": "a molecule of HCl", "lengths_Å": {"Cl232–H231": 1.28}, "stiff_vibrations_per_cm": [2969], "bonded_neighbours_Å": {"H231": "Cl232 1.28", "Cl232": "H231 1.28"}, "bader_charges_e": {"H231": 0.29, "Cl232": -0.29}, "homo_lumo_gap_eV": {"r²SCAN+rVV10": 7.77, "HSE06-D3(BJ)": 8.29}}]}, "structures": {"about": "Positions in Å of the reacting groups and the atoms that hold them, with the vacuum along +z. The slab is periodic in its plane, so two bonded atoms may be printed a cell apart. The minima and saddles are r²SCAN+rVV10's.", "the path's start": "C2 4.60 9.75 13.12; C3 7.69 9.75 13.12; Si19 6.15 8.91 12.54; C42 4.61 6.21 10.57; C47 6.15 8.86 10.66; Si70 4.61 4.44 10.00; Si74 3.07 7.10 10.00; Si75 6.15 7.09 10.00; H231 4.60 6.19 11.67; Cl232 6.15 7.06 13.57", "the saddle": "C2 4.60 9.72 13.12; C3 7.67 9.69 13.12; Si19 6.12 8.89 12.46; C42 4.62 6.23 10.49; C47 6.15 8.89 10.60; Si70 4.62 4.44 10.02; Si74 3.07 7.11 10.02; Si75 6.16 7.11 10.01; H231 5.40 6.22 13.03; Cl232 5.41 5.28 13.94", "the path's end": "C2 4.60 9.72 13.13; C3 7.69 9.71 13.13; Si19 6.14 8.91 12.48; C42 4.61 6.23 10.45; C47 6.15 8.89 10.62; Si70 4.61 4.43 10.02; Si74 3.06 7.11 10.01; Si75 6.16 7.11 10.01; H231 6.07 7.02 13.30; Cl232 6.07 5.84 14.04"}, "notes_on_the_results": {"doubts": ["At the saddle none of the step's own bonds is clearly forming or breaking: each is either well beyond a bond's length or little changed by the unstable mode, in which H231 moves most. So it's either a very loose saddle or that of another motion on the way, such as a group's turning. Values that rest on it are this path's, and a better path may lie lower."]}, "run_times": ["relaxations with the learned potential PET-MAD and D3(BJ) (232 atoms): 55 s on 8 vCPUs (AMD EPYC).", "search for the step's paths with the learned potential PET-MAD and D3(BJ) (232 atoms): 996 s on 16 vCPUs (Intel Xeon).", "r²SCAN+rVV10 relaxation in our DFT code, with the learned potential PET-MAD choosing the steps, 3 runs (230 to 232 atoms): 81 to 763 s each on 16 vCPUs (AMD EPYC, Intel Xeon).", "r²SCAN+rVV10 single point in our DFT code, with a search for lower electronic states, 7 runs (230 to 232 atoms): 157 to 333 s each on 16 vCPUs (AMD EPYC).", "r²SCAN+rVV10 search for saddles and their ends in our DFT code, with the learned potential PET-MAD choosing the steps (232 atoms): 4,979 s on 16 vCPUs (AMD EPYC).", "r²SCAN+rVV10 relaxation of a molecule in our DFT code, with the learned potential PET-MAD choosing the steps (2 atoms): 15 s on 8 vCPUs (AMD EPYC).", "r²SCAN+rVV10 single point of a molecule in our DFT code, with a search for lower electronic states (2 atoms): 22 s on 8 vCPUs (AMD EPYC).", "rev-vdW-DF2 single point of a molecule in our DFT code, with a search for lower electronic states (2 atoms): 16 s on 8 vCPUs (AMD EPYC).", "RPBE single point of a molecule in our DFT code, with a search for lower electronic states (2 atoms): 9 s on 8 vCPUs (AMD EPYC).", "HSE06-D3(BJ) single point of a molecule in our DFT code, with a search for lower electronic states (2 atoms): 16 s on 8 vCPUs (AMD EPYC).", "rev-vdW-DF2 single point in our DFT code, with a search for lower electronic states (232 atoms): 147 s on 16 vCPUs (Intel Xeon).", "RPBE single point in our DFT code, with a search for lower electronic states (232 atoms): 83 s on 16 vCPUs (AMD EPYC).", "HSE06-D3(BJ) single point in our DFT code, with a search for lower electronic states (232 atoms): 23 s on one H200.", "rev-vdW-DF2 single points on 3 structures in our DFT code, with a search for lower electronic states (232 atoms): 690 s on 16 vCPUs (AMD EPYC).", "RPBE single points on 3 structures in our DFT code, with a search for lower electronic states (232 atoms): 544 s on 16 vCPUs (Intel Xeon).", "HSE06-D3(BJ) single points on 3 structures in our DFT code, with a search for lower electronic states (232 atoms): 78 s on one H200.", "r²SCAN+rVV10 force constants by finite differences in our DFT code, 4 runs (230 to 232 atoms): 1,550 to 4,851 s each on 16 vCPUs (AMD EPYC).", "r²SCAN+rVV10 force constants by finite differences in our DFT code (2 atoms): 31 s on 8 vCPUs (AMD EPYC)."]}